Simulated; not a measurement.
{"formula": "Y2Ti2O7", "space_group": "Fd-3m", "property": "the electronic and static permittivities, Born charges and optical vibrations at Γ", "method": {"name": "the dielectric response, starting from the crystal as relaxed in PBE+D3", "program": "our DFT code", "run_in": "PBE+D3", "as_run": ["Our DFT code calculated the response to a field and the vibrations at Γ by perturbation theory in PBE+D3, for the relaxed crystal."], "by_quantity": ["birefringence: PBE+D3, of the electrons alone, at long wavelengths; in size", "refractive index: PBE+D3, of the electrons alone, at long wavelengths"], "in_general": "Perturbation theory gives the electronic permittivity and, except in most magnets, the Born charges. Where it can't take the ground state's functional, another stands in. Harmonic vibrations give the ions' part. Against measurements, r²SCAN's electronic permittivity was typically 5% off (HSE06's 2%), at worst 31% high or 66% low, and the top frequency 3%. Across 120 crystals, r²SCAN's static permittivity was typically 4% off below 20, and 21% above. Our DFT code gives the electrons' response and force constants. A repeat uses VASP. Our own scripts take slopes where runs give only forces or Berry phases, impose symmetry and sum rules, find the modes, and apply Gonze and Lee's formulas."}, "notes": ["Our DFT code calculated the response to a field and the vibrations at Γ by perturbation theory in PBE+D3, for the relaxed crystal."], "caution": "Some of these results are doubtful; see the notes after them.", "values": {"electronic_permittivity": 5.92, "static_permittivity": null, "refractive_index": 2.433, "birefringence": 0, "lowest_optical_vibration_at_Γ_in_cm⁻¹": -27, "highest_vibration_at_Γ_without_the_longitudinal_shift_in_cm⁻¹": 768, "highest_vibration_at_Γ_with_the_longitudinal_shift_in_cm⁻¹": 768}, "structure": {"origin_choice": 2, "cell": {"a": 10.095}, "sites": [["Y", "16c", 0, 0, 0], ["Ti", "16d", 0.5, 0.5, 0.5], ["O", "8a", 0.125, 0.125, 0.125], ["O", "48f", 0.4198, 0.125, 0.125]], "relaxed_in": "PBE+D3", "starting_structure": "a measured one from the Crystallography Open Database"}, "notes_on_the_results": {"notes": ["Electronic permittivity ε∞, with the ions held: 5.92. Well below the gap and above the vibrations, the mean gives a refractive index of 2.433.", "Born charges in e, as means over directions: Y +3.96, Ti +6.63, O1 −2.69, O2 −3.08 (principal values −4.92, −2.46 and −1.86).", "The static permittivity is too unsure to count as a result. A vibration at Γ is imaginary, at 27i cm⁻¹, so in PBE+D3 the crystal would distort, unless zero-point motion or heat holds it. The ions' response holds only at a minimum. Moving the atoms along the vibration at 27i cm⁻¹ would lower the space group to I-42d, R32 or Ima2, or further, depending on how its components are combined. From the electrons and the real vibrations alone, the static permittivity would be 74.2.", "Optical vibrations at Γ, without the longitudinal shift, run from 27i to 768 cm⁻¹, and number 63. Other imaginary ones lie at 19i cm⁻¹. The lowest one's kinetic energy is 85% Ti and 15% Y, and the highest one's 100% O. With the field that a long polar wave brings, the polar vibrations reach 712 cm⁻¹ at most, so the highest frequency is still the 768 of one that isn't polar."], "on_the_method": {"caveats": ["The static permittivity is too unsure to count as a result. A vibration at Γ is imaginary, at 27i cm⁻¹, so in PBE+D3 the crystal would distort, unless zero-point motion or heat holds it.", "Other imaginary ones lie at 19i cm⁻¹."]}}, "run_times": {"this_calculation": ["Our DFT code, PBE+D3 DFPT Γ-point phonons, permittivity and Born charges with their ground state (22 atoms, 4×4×4 k-mesh, 6×6×6 k-mesh for the field's response in a reduced basis): 2.9 min on 16 vCPUs (AMD EPYC)."]}}